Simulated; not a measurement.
{"formula": "Li", "space_group": "R-3m", "property": "orbital make-up of the electronic states", "method": {"name": "r²SCAN, with Löwdin's projections of the states", "program": "our DFT code", "known_error": "In our tests on 61 crystals, our DFT code and VASP agreed within 0.05 eV on a centre and 1 point on a share nine times in ten, but another choice of orbitals often changes a share by 10 to 60% of itself, and typically moves a centre by 0.1 eV, or by 0.3 for an early metal's d and 0.7 for a metal's p."}, "notes": ["Densities of states are of both spins, and are converged to about 5%, except beside narrow peaks and in dips. Those at the Fermi level are averaged over about 0.1 eV, so beside a steep edge they take in its tail."], "values": {"states_at_the_fermi_level_per_eV_per_atom": 0.46, "mean_states_per_eV_per_atom_in_ranges_from_the_fermi_level": {"−1.5 to 0 eV": 0.36, "−0.3 to 0 eV": 0.44, "0 to 0.3 eV": 0.46, "0 to 1.5 eV": 0.43}}, "structure": {"cell": {"a": 3.101, "c": 22.677}, "sites": [["Li", "3a", 0, 0, 0], ["Li", "6c", 0, 0, 0.2222]], "relaxed_in": "r²SCAN", "starting_structure": "a measured one from the Crystallography Open Database"}, "ground_state": {"method": "r²SCAN", "program": "our DFT code", "energy_above_hull_meV_per_atom": 0, "magnetic_order": "none"}, "notes_on_the_results": {"notes": ["This analysis names no shell of its elements.", "Within 1.5 eV of the Fermi level the density of states, per eV and atom and averaged over about 0.1 eV, is highest (0.47) at +0.10 eV. Within 1.5 eV of the Fermi level it is lowest (0.29) at the lower end of that range."]}, "run_times": {"this_property": ["Our DFT code, r²SCAN single point with density of states (3 atoms, 13×13×13 k-mesh, 24×24×24 k-mesh for the density of states): 5 s on 16 vCPUs (AMD EPYC)."]}}